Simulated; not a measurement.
{"formula": "LuPt3", "space_group": "Pm-3m", "property": "relaxed structure and ground state", "method": {"name": "r²SCAN", "program": "dft", "spin_orbit_shift_from": {"band gap": "r²SCAN+SOC", "formation energy": "r²SCAN+SOC"}, "in_general": "The crystal is relaxed with density functional theory in a plane-wave PAW code, using r²SCAN, a meta-GGA functional, with spin. DFT starts from a learned potential's guess (PET-MAD or PET-OMat) where that lies near the starting structure, and from the starting structure too where the guess goes far. A few collinear magnetic orders are tried wherever a moment survives, and the relaxation keeps the starting symmetry unless such an order lowers it. All this is at 0 K, for perfectly ordered crystals, without zero-point energy, spin–orbit coupling, a Hubbard U or long-range dispersion forces."}, "structure": {"cell": {"a": 4.052}, "sites": [["Lu", "1a", 0, 0, 0], ["Pt", "3c", 0, 0.5, 0.5]], "relaxed_in": "r²SCAN", "starting_structure": "a measured one from the Crystallography Open Database", "before_relaxation": {"space_group": "Pm-3m", "cell": {"a": 4.027}, "sites": [["Lu", "1a", 0, 0, 0], ["Pt", "3c", 0, 0.5, 0.5]]}}, "values": {"volume_Å3_per_atom": 16.63, "density_g_per_cm3": 18.98, "formation_energy_eV_per_atom": -1.12, "cohesive_energy_eV_per_atom": 6.46, "band_gap_eV": 0.0, "formation_energy_with_spin_orbit_eV_per_atom": -1.085, "band_gap_with_spin_orbit_eV": 0.0, "magnetic_order": "none"}, "measured": ["Measured at an unlisted temperature: a = 4.027 Å (Erdmann and Keller, Journal of Solid State Chemistry 7, 40, 1973; COD 1523563). The relaxed volume is 1.9% larger."], "notes_on_the_results": {"notes": ["Relaxed LuPt₃: space group Pm-3m, 4 atoms in the primitive cell, 16.63 Å³ per atom, 18.98 g/cm³", "Neighbours: Lu has 12 Pt at 2.87 Å [cuboctahedron]. Pt has 4 Lu at 2.87 Å and 8 Pt at 2.87 Å [cuboctahedron].", "Formation energy: −1.120 eV per atom, from hcp Lu (space group P6_3/mmc, ferromagnetic in r²SCAN, unlike the real metal; the moments lower it by about 25 meV per atom) and fcc Pt (space group Fm-3m).", "Magnetism: no moments. No lower state came from starting with parallel spins.", "Band gap (r²SCAN): none, so it is a metal. The density of states at the Fermi level, averaged over about 0.1 eV, is 0.74 per eV per atom.", "In r²SCAN it is a metal with spin–orbit coupling and without it. The coupling lowers the density of states at the Fermi level by 0.02 per eV per atom, to 0.72.", "In r²SCAN the coupling raises the formation energy by 0.035 eV per atom, to −1.085."]}, "run_times": {"this_calculation": ["r²SCAN single point, 4 runs (4 atoms): from 3 s (500 k-points, light settings) to 6 s (128 k-points, spin-polarised) on 4 vCPUs, summing to 18 s.", "r²SCAN relaxation, 2 runs (4 atoms, 5 steps): 11 s (3,456 k-points) and 15 s (9×9×9 k-mesh) on 4 vCPUs.", "r²SCAN single point with band energies (4 atoms, 686 k-points, bands at 140 k-points): 9 s on 4 vCPUs (Intel Xeon).", "r²SCAN single point with density of states (4 atoms, 2,048 k-points): 7 s on 4 vCPUs (Intel Xeon).", "r²SCAN+SOC single point with density of states (4 atoms, 2,048 k-points): 5 s on 16 vCPUs (AMD EPYC).", "Together these used 5.3 vCPU-minutes."]}}